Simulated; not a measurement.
{"formula": "Pd4PtBi2", "space_group": "C2/m", "property": "Bader charges", "method": {"name": "r²SCAN, with Bader's analysis of the density", "program": "our DFT code", "known_error": "In our tests on over 100 crystals, our DFT code's and VASP's mean charges of an element differed by 0.01 e in the median, and by about 0.3 e at most, in perchlorates, where our DFT code's match a calculation with all the electrons."}, "notes": ["A Bader charge is not an oxidation state: in a salt it's usually smaller, and in an alloy it also counts how the atoms share the space.", "Our own script averages the atoms' charges, and gives any maximum of the density on a bond between two like atoms of a non-metal or metalloid to those atoms.", "Electrons between the atoms, as in an electride, count as an atom's unless the density has a maximum there.", "The values leave out spin–orbit coupling."], "structure": {"cell": {"a": 14.355, "b": 5.844, "c": 6.815, "beta": 117.18}, "sites": [["Pd", "4i", 0.0951, 0, 0.4114], ["Pd", "4i", 0.3664, 0, 0.1367], ["Pd", "8j", 0.2262, 0.2473, 0.266], ["Pt", "4g", 0, 0.251, 0], ["Bi", "4i", 0.1313, 0, 0.8562], ["Bi", "4i", 0.3993, 0, 0.5929]], "relaxed_in": "r²SCAN", "starting_structure": "a calculated one, made by putting other elements into a structure from the Materials Project or the Crystallography Open Database and relaxing it with the learned potential PET-OMat"}, "values": {"mean_charges_e": {"Pd": -0.21, "Pt": -0.47, "Bi": 0.65}, "mean_basin_volumes_Å3": {"Pd": 17.1, "Pt": 18.5, "Bi": 20.2}}, "ground_state": {"method": "r²SCAN", "program": "our DFT code", "energy_above_hull_meV_per_atom": 22, "magnetic_order": "none"}, "run_times": {"this_property": ["Our DFT code, r²SCAN single point with Bader charges (14 atoms, 360 k-points): 29 s on 16 vCPUs (Intel Xeon)."]}}